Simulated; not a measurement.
{"formula": "ZnHCl", "space_group": "P2_1/c", "property": "spin–orbit splittings at the band edges", "method": {"name": "r²SCAN with spin–orbit coupling", "program": "dft", "known_error": "In our tests on 11 semiconductors with no atom heavier than tellurium, r²SCAN's split-off energies were typically 5% under the measured ones (in Carrier and Wei, arXiv:cond-mat/0403409), while its gaps are usually too narrow, and its spin splittings have had only one test against measurement (Sakano et al., arXiv:1205.3005)."}, "notes": ["The bands, and so the gap, were made self-consistent with spin–orbit coupling, with no atom moved.", "The crystal has an inversion, which with time reversal keeps every level twofold, so no band's spins are split.", "Coordinates of k are in the reciprocal axes of the conventional cell.", "The remaining notes are on the crystal's structure and ground state.", "The gap in r²SCAN+rVV10 is typically 20 to 30% too narrow, by our tests."], "caution": "The crystal's structure or ground state is in some doubt; see the notes after the results.", "structure": {"cell": {"a": 6.371, "b": 4.763, "c": 7.242, "beta": 106.14}, "sites": [["Zn", "4e", 0.125, 0.1259, 0.2812], ["H", "4e", 0.1156, 0.7202, 0.7757], ["Cl", "4e", 0.333, 0.2446, 0.5831]], "relaxed_in": "r²SCAN+rVV10", "starting_structure": "a calculated one from the Alexandria database"}, "values": {"r²SCAN_gap_without_the_coupling_eV": 4.22, "r²SCAN_gap_with_the_coupling_eV": 4.22, "valence_top_at": "zone-boundary point k = (0.5, 0, 0)", "conduction_bottom_at": "near k = (0.5, 0.21, 0)", "valence_spin_splitting_meV": 0, "valence_spin_splitting_coefficient_α_eV_Å": 0, "conduction_spin_splitting_meV": 0, "conduction_spin_splitting_coefficient_α_eV_Å": 0}, "ground_state": {"method": "r²SCAN+rVV10", "program": "dft", "energy_above_hull_meV_per_atom": 43, "magnetic_order": "none"}, "notes_on_the_results": {"notes": ["Without the coupling, neither edge is a threefold level that lies clear of the other bands, so no split-off energy is given.", "The remaining notes are on the crystal's structure and ground state.", "The crystal's relaxation moved far from the starting structure."]}, "run_times": {"this_property": ["r²SCAN single point, 2 runs (12 atoms): 7 s (48 k-points) and 13 s (180 k-points) on 4 vCPUs (Intel Xeon).", "r²SCAN single point with band energies (12 atoms, 48 k-points, bands at 100 k-points): 8 s on 16 vCPUs (Intel Xeon).", "r²SCAN single point with band energies, 2 runs (12 atoms, 48 k-points): 11 s (bands at 25 k-points) and 15 s (bands at 54 k-points) on 4 vCPUs (Intel Xeon).", "r²SCAN+SOC single point with band energies (12 atoms, 48 k-points, with a search for the band edges over many further k-points): 11 s on 16 vCPUs (Intel Xeon).", "Together these used 8.1 vCPU-minutes."]}}